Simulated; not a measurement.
{"formula": "C21H13N3O2", "space_group": "P-1", "property": "relaxed structure and formation energy", "method": {"name": "r²SCAN+rVV10", "program": "dft", "known_error": "On molecular and organic crystals with hydrogen in our tests, none with a Hubbard U, it put 14 formation energies 0.1 eV per atom below their measured enthalpies, and made volumes 5% too small, on average. Its competing phases and elements may have used any of our builds. Put on one zero, their energies agreed within 0.13 meV per atom in nine of ten, but about one magnetic run in fifty ended in another state."}, "notes": ["The hull is built from a list of measured and predicted phases of these elements, in the same method. Most of those were relaxed by a learned potential and then loosely by DFT, which in a few left the potential's cell as it was.", "The formation energy leaves out zero-point energy, which matters with so much hydrogen.", "The cohesive energy is relative to free atoms, and not to free molecules.", "An organic compound can lie far above the hull and still keep, since its bonds change only over high barriers.", "The groups are judged by their atoms' distances, and leave out bonds to metals.", "A label such as C1 counts that element's sites, in the structure's order.", "The formation energy is relative to graphite, H₂ molecules, O₂ molecules and N₂ molecules.", "Our list of phases has no other structure of this formula, so none was compared."], "caution": "Some of these results are doubtful; see the notes after them.", "structure": {"cell": {"a": 7.438, "b": 10.595, "c": 11.339, "alpha": 63.12, "beta": 69.21, "gamma": 88.1}, "sites": [["C", "2i", 0.0275, 0.2689, 0.1318], ["C", "2i", 0.0149, 0.4748, 0.1711], ["C", "2i", 0.1204, 0.3933, 0.1114], ["C", "2i", 0.1836, 0.5678, 0.7471], ["C", "2i", 0.1709, 0.7714, 0.7872], ["C", "2i", 0.179, 0.1437, 0.8145], ["C", "2i", 0.1849, 0.2789, 0.57], ["C", "2i", 0.1881, 0.2843, 0.4459], ["C", "2i", 0.2077, 0.1525, 0.6778], ["C", "2i", 0.211, 0.1606, 0.4292], ["C", "2i", 0.2268, 0.012, 0.9173], ["C", "2i", 0.2385, 0.0304, 0.6584], ["C", "2i", 0.2353, 0.0353, 0.533], ["C", "2i", 0.2778, 0.6917, 0.7256], ["C", "2i", 0.2725, 0.8853, 0.2536], ["C", "2i", 0.2843, 0.8939, 0.1236], ["C", "2i", 0.3275, 0.7695, 0.3475], ["C", "2i", 0.3565, 0.7846, 0.09], ["C", "2i", 0.3716, 0.7931, 0.9555], ["C", "2i", 0.3994, 0.6612, 0.3131], ["C", "2i", 0.4166, 0.6693, 0.1846], ["H", "2i", 0.1068, 0.2053, 0.0835], ["H", "2i", 0.0845, 0.5733, 0.1535], ["H", "2i", 0.1582, 0.3697, 0.5906], ["H", "2i", 0.1697, 0.3812, 0.3626], ["H", "2i", 0.2159, 0.9699, 0.2782], ["H", "2i", 0.2134, 0.1651, 0.3312], ["H", "2i", 0.2752, 0.4263, 0.0489], ["H", "2i", 0.2641, 0.5013, 0.7036], ["H", "2i", 0.254, 0.9409, 0.5184], ["H", "2i", 0.3142, 0.7607, 0.4494], ["H", "2i", 0.4327, 0.7256, 0.6651], ["H", "2i", 0.4428, 0.5712, 0.3879], ["H", "2i", 0.4743, 0.5877, 0.1553], ["O", "2i", 0.1219, 0.2374, 0.8471], ["O", "2i", 0.4498, 0.7148, 0.9072], ["N", "2i", 0.2291, 0.0095, 0.0323], ["N", "2i", 0.2671, 0.9047, 0.7604], ["N", "2i", 0.2792, 0.9043, 0.8808]], "relaxed_in": "r²SCAN+rVV10", "before_relaxation": {"source": "a measured one from the Crystallography Open Database", "space_group": "P-1", "cell": {"a": 7.617, "b": 10.617, "c": 11.452, "alpha": 64.34, "beta": 72.04, "gamma": 88.51}, "sites": [["C", "2i", 0.0108, 0.2607, 0.1405], ["C", "2i", 0.0138, 0.4675, 0.1753], ["C", "2i", 0.1066, 0.3813, 0.1217], ["C", "2i", 0.1725, 0.5657, 0.7518], ["C", "2i", 0.1767, 0.7716, 0.7861], ["C", "2i", 0.1792, 0.1359, 0.8206], ["C", "2i", 0.1827, 0.268, 0.5805], ["C", "2i", 0.1923, 0.2738, 0.4573], ["C", "2i", 0.2078, 0.1437, 0.6856], ["C", "2i", 0.2262, 0.1554, 0.4363], ["C", "2i", 0.23, 0.0056, 0.922], ["C", "2i", 0.2468, 0.0262, 0.6629], ["C", "2i", 0.2526, 0.0323, 0.5368], ["C", "2i", 0.27, 0.6852, 0.7321], ["C", "2i", 0.2745, 0.879, 0.2533], ["C", "2i", 0.2883, 0.8885, 0.125], ["C", "2i", 0.3304, 0.7648, 0.3446], ["C", "2i", 0.3624, 0.7826, 0.0902], ["C", "2i", 0.3778, 0.7908, 0.9569], ["C", "2i", 0.4044, 0.6601, 0.3096], ["C", "2i", 0.422, 0.6682, 0.1832], ["H", "2i", 0.0724, 0.2024, 0.1041], ["H", "2i", 0.078, 0.5486, 0.1618], ["H", "2i", 0.1592, 0.3473, 0.5953], ["H", "2i", 0.1763, 0.3565, 0.3882], ["H", "2i", 0.2277, 0.9497, 0.2768], ["H", "2i", 0.2313, 0.1589, 0.3527], ["H", "2i", 0.2333, 0.4038, 0.0729], ["H", "2i", 0.2338, 0.5074, 0.7153], ["H", "2i", 0.2743, 0.9534, 0.5212], ["H", "2i", 0.3184, 0.7577, 0.4306], ["H", "2i", 0.3967, 0.7072, 0.6833], ["H", "2i", 0.4424, 0.5838, 0.3721], ["H", "2i", 0.473, 0.5985, 0.1597], ["O", "2i", 0.12, 0.2266, 0.8536], ["O", "2i", 0.4548, 0.7135, 0.9107], ["N", "2i", 0.2305, 0.0039, 0.035], ["N", "2i", 0.2792, 0.9004, 0.7614], ["N", "2i", 0.2878, 0.9008, 0.883]]}}, "values": {"formation_energy_eV_per_atom": -0.026, "energy_above_hull_meV_per_atom": 254, "cohesive_energy_eV_per_atom": 5.47, "band_gap_eV": 1.99, "gap_is_direct": false, "least_direct_gap_eV": 2.06, "density_g_per_cm3": 1.53, "volume_Å3_per_atom": 9.44, "magnetic_order": "none", "covalent_groups_of_non_metals_per_formula_unit": {"C21H13N3O2": 1}, "dimensions_of_bonding": 0, "is_polar": false, "nearest_neighbours_Å": {"C–H": 1.08, "C–O": 1.22, "C–N": 1.3, "C–C": 1.37}, "neighbours": {"C1, C2, C3, C4, C7, C8, C10, C13, C14, C15, C17, C20 and C21": "1 H at 1.08 to 1.09 Å and 2 C at 1.37 to 1.41 Å (C–C–C 119 to 121°)", "C5, C12 and C16": "2 C at 1.39 to 1.41 Å and 1 N at 1.37 to 1.46 Å", "C6": "1 O at 1.22 Å and 2 C at 1.45 and 1.49 Å", "C9 and C18": "3 C at 1.40 to 1.45 Å", "C11": "2 N at 1.30 and 1.38 Å and 1 C at 1.49 Å", "C19": "1 O at 1.22 Å, 1 N at 1.43 Å and 1 C at 1.45 Å", "H1, H2, H3, H4, H5, H6, H7, H8, H9, H10, H11, H12 and H13": "1 C at 1.08 to 1.09 Å", "O1 and O2": "1 C at 1.22 Å", "N1": "2 C at 1.30 and 1.37 Å (119° apart)", "N2 and N3": "2 C at 1.38 to 1.46 Å and 1 N at 1.40 Å"}, "lowest_mixture_of_other_formulas": [{"formula": "C", "share_of_atoms": 0.538}, {"formula": "NH3·H2O", "space_group": "Pbca", "share_of_atoms": 0.359, "formation_energy_eV_per_atom": -0.675}, {"formula": "NH3", "space_group": "P2_13", "share_of_atoms": 0.103, "formation_energy_eV_per_atom": -0.365, "structure_is_from": "the Materials Project"}], "energy_above_that_mixture_meV_per_atom": 254}, "measured": ["Measured at 295 K: a = 7.617 Å, b = 10.617 Å, c = 11.452 Å, α = 64.34°, β = 72.04° and γ = 88.51° (Guo et al., Organic & biomolecular chemistry, 2017; COD 7155460). The relaxed volume is 6.5% smaller. In the measured cell, the relaxed fractional coordinates put every atom but H within 0.16 Å of its measured place, and every H within 0.36 Å. A measured place of H is often rough, above all where it was found with X-rays, which hardly see H and put it too near the atom that it is bonded to."], "notes_on_the_results": {"notes": ["DFT reaches this structure both by itself and after a learned potential has taken the relaxation's first steps. No distortion of lower symmetry was looked for, except any that an order of spins or orbitals brings, so the crystal may be unstable against one.", "Its volume ends 7% smaller than in the measured structure from which it began. The calculation leaves out thermal and zero-point expansion.", "The strongest bonds, judged by their lengths, form separate C₂₁H₁₃O₂N₃ groups, and the shortest contact between those is H–H at 2.33 Å. Between atoms other than H it is C–N at 2.98 Å.", "No moments survive from a start with parallel spins.", "The band gap is indirect, from the zone-boundary point k = (0.5, 0.5, 0.5) to the zone-boundary point k = (0, 0, 0.5). The least direct gap lies at a point near k = (−0.31, 0.15, 0.24). Here k is in the reciprocal axes of the conventional cell.", "In our tests on crystals of molecules, so narrow a gap in r²SCAN+rVV10 was typically 25 to 40% narrower than HSE06's, which may itself be too narrow."]}, "run_times": {"relaxation_and_ground_state": ["The learned potential PET-MAD, first guess at the structure, which DFT may not use (78 atoms): 38 s on 4 vCPUs (Intel Xeon).", "r²SCAN+rVV10 single point, 2 runs (78 atoms, 12 k-points, spin-polarised): 9 to 13 s each on 16 vCPUs (AMD EPYC).", "r²SCAN+rVV10 relaxation, 4 runs (78 atoms): from 8 s (12 k-points, 2 steps) to 57 s (72 k-points, 2 steps) on 16 vCPUs, summing to 1.9 min.", "r²SCAN+rVV10 single point with band energies, 3 runs (78 atoms, 12 k-points): from 12 s (bands at 30 k-points) to 52 s (bands at 65 k-points) on 16 vCPUs, summing to 85 s.", "Together these used 61 vCPU-minutes."]}}